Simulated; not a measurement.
{"formula": "GeSe2", "space_group": "Fdd2", "property": "spontaneous polarisation and its reversal", "method": {"name": "r²SCAN+rVV10, with a search for a non-polar structure from which the Berry phase could be followed, at 0 K", "program": "The DFT code, with our own scripts for that search", "known_error": "The error of these figures isn't known, since our tests against measurement counted no such run."}, "notes": ["Of six far references that were found, DFT was given only the two that a learned potential, PET-OMat, chose after relaxing each itself. No value here is the potential's.", "The search can miss a real ferroelectric, as in our tests it did NaNO₂, which reverses by turning its groups.", "The remaining notes are on the crystal's structure and ground state.", "The gap in r²SCAN+rVV10 is typically 20 to 30% too narrow, by our tests."], "caution": "Some of these results are doubtful; see the notes after them.", "structure": {"cell": {"a": 12.382, "b": 23.671, "c": 7.163}, "sites": [["Ge", "8a", 0, 0, 0], ["Ge", "16b", 0.1235, 0.1383, -0.0163], ["Se", "16b", 0.0484, 0.0746, 0.2051], ["Se", "16b", 0.0579, 0.1288, 0.6748], ["Se", "16b", 0.0866, 0.2306, 0.0891]], "relaxed_in": "r²SCAN+rVV10", "starting_structure": "a calculated one from the Materials Project"}, "values": {"spontaneous_polarisation_μC_per_cm2": null, "switching_barrier_upper_bound_meV_per_atom": null, "polar_well_depth_upper_bound_meV_per_atom": null, "ideal_switching_field_upper_bound_MV_per_cm": null}, "ground_state": {"method": "r²SCAN+rVV10", "program": "dft", "energy_above_hull_meV_per_atom": 11, "magnetic_order": "none"}, "notes_on_the_results": {"notes": ["This run failed a check, so its figures are only in these notes, as calculated, and aren't given as values. The non-polar structure that was found is so distant that, without a firm path to it, it says little of the polar well.", "No polarisation or barrier is given. The reference is a non-polar structure halfway to the reversed crystal, but a point on the way to it couldn't be calculated. Each atom is taken straight to a nearby place of its kind in the reversed copy, so routes on which a group turns far, and most on which layers slide, aren't tried.", "Relaxed with its symmetry held, the reference has space group C2/c, and came out 286 meV per atom above the crystal.", "With its own axes and origin, it has a = 7.398 Å, b = 11.671 Å, c = 12.479 Å and beta = 94.69°, with Ge at 4e (0, 0.572, 0.25), Ge at 8f (0.1226, 0.3221, 0.1603), Se at 4c (0.25, 0.25, 0), Se at 4e (0, 0.1463, 0.25), Se at 8f (0.1828, 0.3434, 0.63) and Se at 8f (0.1856, 0.4256, 0.3443).", "Another reference, in space group C2/m, lies 386 meV per atom above the crystal. It gives no polarisation, since it has no gap, or one under 0.15 eV, in r²SCAN+rVV10 (whose gaps are usually too narrow).", "The calculations for the lowest reference didn't settle, so no depth is given for the polar well.", "The search found only far references, which take a large shear, or a shift of over 1.2 Å for some atom or 0.56 Å as a root mean square. A real crystal may well not switch by so long a route.", "The remaining notes are on the crystal's structure and ground state.", "The crystal lies 11 meV per atom above another structure of this formula, one from the Materials Project in space group I-42d."]}, "run_times": {"this_property": ["The learned potential PET-OMat, screening of polarisation-switching paths (18 atoms, 6 paths): 38 s on 4 vCPUs (AMD EPYC).", "r²SCAN+rVV10 relaxation, 5 runs (18 atoms): from 37 s (45 k-points, 11 steps) to 67 s (21 k-points, 19 steps) on 16 vCPUs, summing to 4.1 min.", "r²SCAN+rVV10 single point (18 atoms, 75 k-points): 10 s on 16 vCPUs (AMD EPYC).", "r²SCAN+rVV10 single point with band energies, 3 runs (18 atoms, 42 k-points): from 13 s (bands at 17 k-points) to 26 s (bands at 77 k-points) on 16 vCPUs (AMD EPYC), summing to 65 s.", "r²SCAN+rVV10 single point with Berry-phase polarisation, 7 runs (18 atoms, 4×4×4 k-mesh): 84 s to 2.4 min each on 16 vCPUs (AMD EPYC), summing to 12 min.", "r²SCAN+rVV10 single point with Berry-phase polarisation, stopped by an error, 2 runs (18 atoms, 4×4×4 k-mesh): 43 to 50 s each on 16 vCPUs (AMD EPYC).", "Together these used 5.2 vCPU-hours."]}}